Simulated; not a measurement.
{"material": "amorphous SiO₂/largely crystalline HfO₂ with an oxide layer of 50% Al and 50% P", "family": "dipole layers between amorphous silica and largely crystalline hafnia", "design": {"dopant": "P", "codopant": "Al", "share": 50}, "added_cations_1e14_per_cm2": {"Al": 3.63, "P": 3.63}, "method": "Learned potentials made this structure. NEP89 quenched the two films, and PET-MAD relaxed them, and then, with every mass set to 25 u, melted the middle of the stack at 5000 K, held it at 3200 K for 4.5 ps, cooled it to 1400 K in 9 ps and then to 100 K, and relaxed it. r²SCAN at 500 eV (PAW, Γ point, dipole correction) then relaxed it for up to 12 steps, towards 0.12 eV/Å. Atoms tagged 0 stayed where the potentials put them, and those tagged 2 moved as one body. The undoped stacks' and crystalline oxides' values were calculated beforehand in the DFT code, with the same PAW files. A threshold shift is the vacuum step of a blank, which is the same stack with a layer of HfO₂, less this stack's. In trials with P alone, no chain of bonds joined the silica to the hafnia in 3 of 16 cells. The shift of such a cell is that of two separate faces with the oxide between them, and not of a bonded gate stack.", "check_against_measurements": "This method missed its check: for six elements, differences between mean shifts were 0.32 V off, where 0.25 was allowed and predicting no change gives 0.44. That supports a large change's direction, and not its size. The other quantities are unchecked. Measured with Al alone, in other stacks: +40 mV for each 10¹⁴/cm² (Suarez-Segovia et al., IEEE Electron Device Letters), and +0.12 V for 0.56 nm of its oxide (Zheng et al., IEEE Transactions on Electron Devices, 2022). No measured shift was compared for P.", "limits": "There is no silicon channel, gate metal or fixed charge, and the layer was put at the interface by hand. The potentials have no explicit long-range electrostatics. PET-MAD's energies favour large dipoles more than r²SCAN's do, so it probably exaggerates differences between layers. The slab's free faces can set its gap. The melt's height is fixed by an assumed volume for each oxide, which the added thickness mostly repeats.", "note": "This is one small glass. Its step scatters from glass to glass by 0.6 to 1.2 V, depending on the layer, so only the mean of many is a prediction. A state's shares are as the DFT code divides it among the atoms, and another division would give other shares.", "zero_of_the_shifts": "The blank only adds HfO₂ to HfO₂, which should shift nothing, yet its vacuum step lies 0.26 ± 0.05 V from that of the stack with no layer, for an unknown cause. So the zero of these shifts is unsure by about that much, and those from the blank were mostly more negative than the measured ones. This layer's mean shift is negative from the blank and positive from the stack with no layer, so the calculation doesn't show which way it moves a threshold.", "threshold_shift_of_all_cells_V": {"mean": -0.025, "standard_error": 0.11, "cells": 124, "mean_from_the_stack_with_no_layer": 0.246}, "r2SCAN": {"vacuum_step_hafnia_less_silica_eV": -1.548, "slab_gap_eV": 4.434, "highest_filled_state_shares": {"O": 0.95, "Si": 0.0, "Hf": 0.04, "Al": 0.0, "P": 0.0}, "lowest_empty_state_shares": {"O": 0.4, "Si": 0.0, "Hf": 0.6, "Al": 0.0, "P": 0.0}, "threshold_shift_V": 0.445, "largest_force_left_eV_per_angstrom": 0.047, "dopants": {"Al": {"effective_coordination_number": 3.94, "oxygen_bond_angstrom": 1.761, "share_of_its_oxygens_on_Si": 0.2, "share_of_its_oxygens_on_Hf": 0.47}, "P": {"effective_coordination_number": 3.97, "oxygen_bond_angstrom": 1.535, "share_of_its_oxygens_on_Si": 0.19, "share_of_its_oxygens_on_Hf": 0.5}}, "Si_O_Si_bridges": 44, "oxygens_on_one_Si": 8, "O_O_bonds": 0}, "structure_from_the_learned_potentials": {"cell_angstrom": [10.5, 10.5, 29.0], "elements": "O Si O Si O O Si Si O Si O Si O O O O Si O O O O Si Si O O O Si O O O O O Si O O O O Si O O O O Si O O Si Si Si O O O Si O O Si O O O O O O Si Si O O O O O Si Si Si Si O O O O O Hf O Hf O Hf O O O O Hf O O O Hf O O O Hf Hf O O O O O Hf O O O Hf O O O O O Hf Hf Hf Hf Hf Hf O O Hf O O O O Hf Hf O Hf O O Hf O Hf O O O O Hf Hf Hf O O O O O O O O O O Al P P O O O O O O Al O P O O Al P O Al", "tags": "110001111000001110101000011001101010100010010100000011001001111111111100121211121111221212211211111221221222122112122122212212122222111122121211111111111111111111111111", "positions_angstrom": [[2.453, 0.732, 12.845], [6.858, 2.392, 11.023], [5.775, 4.204, 5.369], [0.482, 7.724, 6.012], [7.397, 4.171, 7.379], [2.654, 3.676, 9.8], [5.588, 10.371, 10.896], [4.112, 6.942, 11.373], [6.787, 3.654, 12.057], [7.151, 4.893, 5.932], [1.87, 5.605, 8.247], [2.647, 4.184, 8.258], [4.549, 8.046, 6.27], [10.038, 4.964, 7.243], [7.05, 2.743, 9.462], [6.985, 5.351, 10.264], [6.445, 6.679, 9.58], [0.224, 9.252, 5.468], [7.746, 7.612, 9.396], [6.677, 8.81, 7.383], [5.543, 1.489, 11.096], [1.114, 0.074, 5.92], [10.056, 5.0, 5.612], [2.691, 8.866, 8.173], [0.391, 0.531, 7.288], [1.241, 5.262, 11.521], [2.598, 4.362, 11.284], [0.072, 7.45, 7.588], [1.223, 1.496, 5.139], [10.068, 5.724, 9.673], [0.023, 0.769, 12.04], [8.544, 4.627, 5.108], [2.89, 9.143, 9.789], [0.797, 4.043, 5.132], [2.671, 3.392, 12.506], [3.434, 2.932, 5.423], [6.818, 10.022, 9.838], [5.918, 7.465, 6.901], [4.088, 4.281, 7.522], [10.306, 6.548, 5.13], [4.416, 7.161, 13.007], [8.363, 1.619, 7.473], [0.286, 5.98, 8.268], [10.194, 3.254, 10.96], [2.669, 10.062, 5.974], [7.42, 5.11, 11.802], [9.507, 0.617, 8.096], [7.537, 9.067, 8.728], [5.611, 6.534, 8.193], [2.092, 7.518, 5.96], [8.942, 9.605, 8.2], [4.738, 3.371, 6.326], [8.177, 1.599, 11.523], [9.887, 1.156, 9.544], [7.131, 2.637, 7.863], [1.788, 3.089, 7.385], [9.011, 5.291, 11.983], [5.706, 2.26, 7.096], [6.842, 6.506, 5.964], [6.773, 6.276, 12.754], [4.259, 9.942, 10.072], [9.705, 1.706, 11.023], [1.201, 8.847, 14.582], [5.461, 7.409, 10.636], [3.874, 5.374, 11.251], [2.926, 7.768, 10.692], [5.743, 9.83, 12.401], [1.684, 9.956, 10.513], [1.376, 10.361, 12.068], [10.258, 4.872, 11.035], [1.808, 2.898, 5.748], [3.081, 8.616, 6.608], [8.61, 4.486, 14.772], [2.031, 8.953, 23.888], [0.318, 4.935, 18.551], [5.531, 8.95, 23.884], [3.79, 5.548, 18.326], [0.298, 6.79, 19.563], [6.742, 6.094, 18.004], [3.782, 2.553, 23.45], [2.014, 7.806, 19.631], [3.543, 1.183, 19.48], [7.102, 1.163, 17.692], [9.389, 2.29, 19.374], [3.784, 4.023, 22.059], [7.283, 4.021, 22.068], [5.619, 4.332, 18.492], [2.04, 6.51, 23.833], [2.084, 10.498, 20.28], [0.281, 4.026, 22.072], [7.281, 2.548, 23.455], [8.998, 0.032, 20.233], [5.607, 0.319, 19.935], [9.031, 6.509, 23.84], [3.721, 6.857, 19.829], [0.339, 0.867, 19.723], [6.293, 8.126, 14.376], [7.41, 3.924, 17.191], [9.056, 7.773, 19.575], [2.035, 3.701, 23.88], [7.285, 1.296, 21.869], [3.035, 9.983, 16.373], [3.79, 6.551, 21.874], [0.274, 1.3, 21.874], [4.89, 3.496, 16.65], [5.534, 5.14, 22.356], [0.279, 9.271, 22.074], [7.284, 6.549, 21.878], [2.125, 5.395, 20.32], [3.78, 9.271, 22.068], [9.029, 3.7, 23.888], [8.954, 3.976, 18.54], [2.244, 4.156, 18.754], [3.783, 7.802, 23.461], [10.441, 1.192, 16.23], [0.281, 7.804, 23.468], [9.031, 5.141, 22.364], [0.844, 0.52, 17.797], [5.533, 1.257, 23.82], [7.282, 7.801, 23.464], [3.78, 1.296, 21.868], [7.029, 3.247, 19.519], [7.284, 9.268, 22.07], [5.533, 6.507, 23.834], [7.369, 5.402, 15.928], [0.28, 2.553, 23.458], [5.571, 5.45, 20.268], [5.532, 10.385, 22.351], [0.283, 6.552, 21.882], [9.029, 8.952, 23.892], [2.03, 10.388, 22.357], [5.529, 3.699, 23.881], [7.333, 6.831, 19.773], [3.89, 9.773, 18.215], [6.875, 0.218, 15.257], [8.807, 5.286, 20.14], [2.03, 1.261, 23.825], [9.03, 10.388, 22.358], [7.492, 1.368, 19.752], [2.034, 5.142, 22.358], [2.367, 3.657, 16.76], [9.028, 1.258, 23.831], [4.145, 3.084, 19.274], [5.529, 8.012, 19.684], [2.452, 8.291, 15.418], [1.76, 2.376, 19.539], [8.906, 10.438, 16.535], [3.456, 1.483, 17.235], [4.375, 10.138, 15.102], [10.4, 7.968, 15.064], [2.182, 2.246, 13.666], [10.337, 6.871, 16.192], [5.74, 6.855, 13.768], [6.726, 9.305, 17.403], [1.188, 10.394, 15.233], [0.474, 7.366, 17.469], [9.905, 3.046, 16.798], [5.623, 5.813, 14.868], [8.826, 6.685, 16.426], [10.212, 3.993, 15.284], [0.624, 2.583, 14.599], [3.576, 2.8, 16.355], [3.435, 2.345, 14.92], [1.125, 8.998, 12.978], [5.773, 9.828, 14.139], [7.372, 0.031, 16.685], [0.455, 5.578, 15.638], [5.521, 9.449, 18.723]]}, "structure_after_r2SCAN": {"cell_angstrom": [10.5, 10.5, 29.0], "elements": "O Si O Si O O Si Si O Si O Si O O O O Si O O O O Si Si O O O Si O O O O O Si O O O O Si O O O O Si O O Si Si Si O O O Si O O Si O O O O O O Si Si O O O O O Si Si Si Si O O O O O Hf O Hf O Hf O O O O Hf O O O Hf O O O Hf Hf O O O O O Hf O O O Hf O O O O O Hf Hf Hf Hf Hf Hf O O Hf O O O O Hf Hf O Hf O O Hf O Hf O O O O Hf Hf Hf O O O O O O O O O O Al P P O O O O O O Al O P O O Al P O Al", "tags": "110001111000001110101000011001101010100010010100000011001001111111111100121211121111221212211211111221221222122112122122212212122222111122121211111111111111111111111111", "positions_angstrom": [[2.483, 0.491, 12.685], [6.861, 2.33, 11.02], [5.775, 4.204, 5.369], [0.482, 7.724, 6.012], [7.397, 4.171, 7.379], [2.653, 3.637, 9.778], [5.574, 10.321, 10.883], [4.147, 6.864, 11.365], [6.802, 3.615, 12.019], [7.151, 4.893, 5.932], [1.87, 5.605, 8.247], [2.647, 4.184, 8.258], [4.549, 8.046, 6.27], [10.038, 4.964, 7.243], [7.034, 2.698, 9.461], [7.043, 5.309, 10.204], [6.477, 6.65, 9.563], [0.224, 9.252, 5.468], [7.76, 7.607, 9.382], [6.677, 8.81, 7.383], [5.546, 1.432, 11.132], [1.114, 0.074, 5.92], [10.056, 5.0, 5.612], [2.691, 8.866, 8.173], [0.391, 0.531, 7.288], [1.29, 5.169, 11.568], [2.641, 4.275, 11.278], [0.072, 7.45, 7.588], [1.223, 1.496, 5.139], [10.124, 5.658, 9.687], [-0.003, 0.626, 12.011], [8.544, 4.627, 5.108], [2.891, 9.078, 9.776], [0.797, 4.043, 5.132], [2.752, 3.232, 12.434], [3.434, 2.932, 5.423], [6.802, 10.016, 9.819], [5.918, 7.465, 6.901], [4.088, 4.281, 7.522], [10.306, 6.548, 5.13], [4.462, 7.042, 13.001], [8.363, 1.619, 7.473], [0.286, 5.98, 8.268], [10.241, 3.178, 11.018], [2.669, 10.062, 5.974], [7.468, 5.049, 11.739], [9.507, 0.617, 8.096], [7.537, 9.067, 8.728], [5.611, 6.534, 8.193], [2.092, 7.518, 5.96], [8.942, 9.605, 8.2], [4.738, 3.371, 6.326], [8.183, 1.544, 11.522], [9.894, 1.16, 9.536], [7.131, 2.637, 7.863], [1.788, 3.089, 7.385], [9.048, 5.24, 11.955], [5.706, 2.26, 7.096], [6.842, 6.506, 5.964], [6.831, 6.2, 12.704], [4.235, 9.91, 10.073], [9.716, 1.641, 11.035], [1.218, 8.543, 14.403], [5.496, 7.34, 10.642], [3.908, 5.296, 11.236], [2.969, 7.707, 10.687], [5.757, 9.701, 12.346], [1.606, 9.821, 10.41], [1.323, 10.178, 11.972], [10.312, 4.8, 11.047], [1.808, 2.898, 5.748], [3.081, 8.616, 6.608], [8.736, 4.174, 14.577], [2.166, 8.591, 23.689], [0.459, 4.582, 18.353], [5.666, 8.589, 23.685], [3.923, 5.188, 18.128], [0.422, 6.422, 19.375], [6.882, 5.732, 17.819], [3.917, 2.192, 23.251], [2.144, 7.435, 19.453], [3.675, 0.833, 19.315], [7.238, 0.882, 17.543], [9.529, 1.951, 19.16], [3.919, 3.661, 21.86], [7.419, 3.66, 21.869], [5.744, 3.97, 18.296], [2.175, 6.148, 23.633], [2.204, 10.146, 20.083], [0.416, 3.664, 21.872], [7.416, 2.187, 23.255], [9.132, -0.305, 20.036], [5.747, -0.034, 19.739], [9.166, 6.147, 23.64], [3.858, 6.499, 19.631], [0.468, 0.526, 19.527], [6.356, 7.972, 14.351], [7.528, 3.575, 16.973], [9.188, 7.422, 19.378], [2.17, 3.34, 23.681], [7.421, 0.935, 21.669], [3.04, 9.598, 16.275], [3.925, 6.189, 21.675], [0.409, 0.938, 21.674], [5.015, 3.121, 16.473], [5.669, 4.778, 22.157], [0.414, 8.91, 21.875], [7.42, 6.188, 21.678], [2.267, 5.03, 20.125], [3.915, 8.909, 21.868], [9.165, 3.339, 23.689], [9.075, 3.639, 18.333], [2.375, 3.797, 18.557], [3.918, 7.44, 23.262], [10.536, 0.895, 16.037], [0.416, 7.443, 23.268], [9.167, 4.78, 22.165], [0.967, 0.198, 17.584], [5.668, 0.896, 23.621], [7.417, 7.44, 23.265], [3.916, 0.934, 21.669], [7.183, 2.925, 19.331], [7.419, 8.907, 21.87], [5.668, 6.145, 23.634], [7.482, 5.059, 15.739], [0.415, 2.192, 23.259], [5.696, 5.093, 20.071], [5.668, 10.023, 22.152], [0.419, 6.19, 21.683], [9.165, 8.591, 23.693], [2.165, 10.027, 22.158], [5.664, 3.337, 23.682], [7.47, 6.48, 19.58], [3.988, 9.387, 18.066], [6.9, 0.056, 15.127], [8.972, 4.943, 19.948], [2.165, 0.9, 23.626], [9.165, 10.027, 22.158], [7.634, 1.046, 19.577], [2.17, 4.78, 22.159], [2.489, 3.27, 16.577], [9.163, 0.896, 23.632], [4.282, 2.722, 19.084], [5.675, 7.658, 19.485], [2.478, 7.961, 15.204], [1.898, 2.025, 19.362], [8.985, 10.152, 16.299], [3.579, 1.111, 17.064], [4.386, 9.819, 15.032], [10.438, 7.634, 14.898], [2.305, 1.999, 13.518], [10.466, 6.524, 16.019], [5.792, 6.714, 13.739], [6.827, 9.03, 17.202], [1.237, 10.073, 15.062], [0.621, 7.03, 17.282], [10.013, 2.749, 16.6], [5.691, 5.624, 14.789], [8.977, 6.26, 16.321], [10.34, 3.688, 15.091], [0.752, 2.286, 14.433], [3.705, 2.417, 16.18], [3.582, 1.991, 14.738], [1.066, 8.778, 12.815], [5.792, 9.647, 14.067], [7.46, -0.227, 16.511], [0.607, 5.262, 15.425], [5.635, 9.102, 18.533]]}, "run_times": ["melt and quench of 2 cells with the learned potential PET-MAD, 64 runs (168 atoms): 2,604 to 7,128 s each on 4 vCPUs (AMD EPYC, Intel Xeon).", "r²SCAN relaxation, 127 runs (168 atoms): 114 to 1,436 s each on 16 vCPUs (AMD EPYC, Intel Xeon).", "HSE06 single point, 4 runs (168 atoms): 409 to 771 s each on 16 vCPUs (AMD EPYC, Intel Xeon)."]}